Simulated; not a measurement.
{"formula": "Cu2MgSnSe4", "space_group": "I-4", "property": "point defect", "of": {"defect": "Cr on Sn's site"}, "method": {"name": "DD-RSH-CAM supercell at one k-point, with the atoms held where r²SCAN left them after a search in PBEsol, and corrected for its size", "program": "VASP 6.6.1, with our DFT code for the band gap and the permittivities, and pydefect 0.10.1 for the correction", "known_error": "Only four levels of V to Ni in semiconductors were checked, which were 0.5 eV from measured ones on average and up to 1.2."}, "notes": ["Those differ slightly, which adds to the error of any difference between the runs, and can by itself fail a check.", "Charges from +2 to −2 were calculated, in a supercell of 48 atoms whose images lie 10.8 Å apart. There, at one mean-value k-point, away from Γ, VASP relaxed 25 defect structures with PBEsol, and then, with r²SCAN, the best at each charge that the defect held. A relaxation stops, often at its first step in the second functional, once it is predicted to gain under 4 meV more in the first or 8 meV in the second, and that gain is counted. One that runs out of steps may have up to 50 meV left. The size correction (after Kumagai and Oba) uses a static permittivity of 12.0 to 12.1 by axis, from our DFT code's perturbation theory with r²SCAN. That functional gives this crystal a direct gap of only 0.27 eV, so the permittivity is a rough one, from a coarse k-mesh that avoids the points of high symmetry.", "Only the nearest neighbours are listed, so longer bonds may be left out.", "The remaining notes are on the crystal's structure and ground state.", "r²SCAN puts Cu's and Ag's filled d levels too high, so such a compound's gap is typically 0.6 to 1.1 eV too narrow, and can close."], "caution": "Some of these results are doubtful; see the notes after them.", "structure": {"cell": {"a": 5.754, "c": 11.597}, "sites": [["Cu", "2a", 0, 0, 0], ["Cu", "2c", 0, 0.5, 0.25], ["Mg", "2b", 0, 0, 0.5], ["Sn", "2d", 0, 0.5, 0.75], ["Se", "8g", 0.2267, 0.25, 0.1239]], "relaxed_in": "r²SCAN", "starting_structure": "a calculated one from the Open Quantum Materials Database"}, "values": {"host_band_gap_eV": 1.35, "stable_charges": null, "transition_levels": [{"charges": "+2/0", "above_valence_band_eV": null, "below_conduction_band_eV": null}, {"charges": "0/-1", "above_valence_band_eV": null, "below_conduction_band_eV": null}, {"charges": "-1/-2", "above_valence_band_eV": null, "below_conduction_band_eV": null}]}, "ground_state": {"method": "r²SCAN", "program": "our DFT code", "energy_above_hull_meV_per_atom": 21, "magnetic_order": "none"}, "notes_on_the_results": {"notes": ["VASP then ran DD-RSH-CAM on five of the defect's structures and on the perfect cell, with the atoms held. Those are the states that were stable in r²SCAN or might become so, with any other spin that lay lowest in PBEsol but that neither of the two could hold, and the hybrid hasn't tested any other charge. The valence-band top is the perfect cell's highest level, moved by r²SCAN's step from its k-point to the true top, and the gap of 1.3 eV is DD-RSH-CAM's by our DFT code. These values leave out spin–orbit coupling, which narrows the ground state's gap by 0.03 eV. DD-RSH-CAM's share of exact exchange falls from 100% at short range to 9% at long range, which is the inverse of the crystal's electronic permittivity, and is half way between at 0.4 Å. In our tests DD-RSH-CAM gives Cu₂O its measured gap, but makes those of CuCl, CuBr and CuI 0.5 to 0.8 eV too wide.", "As the Fermi level rises through the gap, the defect's charge seems to go from +2 to 0, then −1, then −2. (+2/0) isn't settled: at a charge of +1, a further electron may well be held like the one before it, but this method can't show by how much. Whatever that state's energy, the charges +2 and 0 cross 0.31 eV above the valence-band top and 1.04 eV below the conduction-band bottom. The charge of 0 may not be stable at all, since the state at a charge of +1 may lie lower. (0/−1) isn't settled, and came out 0.48 eV above the valence-band top and 0.87 eV below the conduction-band bottom. (−1/−2) isn't settled, and came out 1.22 eV above the valence-band top and 0.12 eV below the conduction-band bottom.", "Counting from the valence-band top, the study from r²SCAN's energies, in HSE06's gap of 1.0 eV, has (0/−1) at 0.96 eV. That puts (0/−1) 0.01 eV below HSE06's conduction-band bottom.", "At a charge of +2, with two unpaired electrons and 49% of the atoms' spin on one Cr, it has 4 Se at 2.36 Å, where Sn had 4 Se at 2.58 Å. At a charge of 0, with two unpaired electrons and 71% of the atoms' spin on one Cr, it has 4 Se at 2.42 Å, where Sn had 4 Se at 2.58 Å. At a charge of −1, with three unpaired electrons and 86% of the atoms' spin on one Cr, it has 4 Se at 2.47 Å, where Sn had 4 Se at 2.58 Å. At a charge of −2, with four unpaired electrons and 96% of the atoms' spin on one Cr, it has 4 Se at 2.49 to 2.53 Å, where Sn had 4 Se at 2.58 Å.", "At a charge of +2, DD-RSH-CAM leaves a force of 1.7 eV/Å, net of any in the perfect cell, on an atom, so that state might gain up to some tenths of an eV by relaxing.", "Where Cr has a partly filled d or f shell, its levels are less sure, since its structures and spins come from semilocal functionals, and a hybrid too can misplace such a shell. At a charge of +2 the host's own atoms have taken moments in the hybrid, which the runs without spin lack. That can make it far too stable, so these levels and energies can't be trusted. That near the conduction-band bottom, and at so high a charge, (−1/−2) may not lie in the gap at all, given the error of the correction for the cell's size."]}, "run_times": {"this_property": ["Our DFT code, r²SCAN DFPT permittivity and Born charges with their ground state (8 atoms, 200 k-points, 10×10×10 k-mesh for the density and further k-points of its own for the field's response): 2.2 min on 16 vCPUs (AMD EPYC).", "Our DFT code, RPA@r²SCAN dielectric matrix at one q-point with its ground state (8 atoms, 4 k-points, 801 empty bands, 150 eV screening cutoff): 15 s on 16 vCPUs (AMD EPYC).", "Our DFT code, DD-RSH-CAM single point (8 atoms, 75 k-points): 65 s on 16 vCPUs (AMD EPYC).", "Our DFT code, DD-RSH-CAM's screened stand-in single point with band energies (8 atoms, 75 k-points, bands at 1 k-point): 65 s on 16 vCPUs (AMD EPYC).", "Our DFT code, r²SCAN single point (8 atoms, 4×4×4 k-mesh): 11 s on 4 vCPUs (AMD EPYC).", "Our DFT code, HSE06 single point with band energies, 2 runs (8 atoms, 75 k-points): 57 s (bands at 1 k-point) and 78 s (bands at 3 k-points) on 16 vCPUs (AMD EPYC).", "Our DFT code, HSE06 single point (8 atoms, 75 k-points): 39 s on 16 vCPUs (AMD EPYC).", "Our DFT code, r²SCAN single point with band energies (8 atoms, 5×5×5 k-mesh, bands at 4 k-points): 13 s on 4 vCPUs (AMD EPYC).", "Our DFT code, r²SCAN DFPT permittivity and Born charges with their ground state (8 atoms, 4×4×4 k-mesh): 3.1 min on 16 vCPUs (AMD EPYC).", "Our DFT code, r²SCAN DFPT Γ-point phonons with their ground state (8 atoms, 4×4×4 k-mesh): 12 min on 16 vCPUs (AMD EPYC).", "pydefect, finite-size charge corrections, 27 runs: 2 to 3 s each on 4 vCPUs (AMD EPYC), summing to 67 s.", "Its runs, timed or not, include those on the perfect crystal, and the semilocal search for the defect's structures."]}}